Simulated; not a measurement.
{"formula": "HfSnSi2O7", "space_group": "C2", "property": "Mössbauer parameters", "of": {"nucleus": "119Sn"}, "method": {"name": "r²SCAN", "program": "dft", "known_error": "In our tests its isomer shifts missed 27 measured ones by 0.12 mm/s on average, and its splittings were typically a quarter off, and too large for tin(II)."}, "notes": ["The parameters are for atoms at rest. Velocities are for the γ ray of 23.87 keV. The splitting has the sign of eQVzz, for the excited level's tabulated quadrupole moment Q of −132 mb (Stone, IAEA, INDC(NDS)-0833, 2021).", "The isomer shift is against CaSnO₃ or SnO₂, from the density at the nucleus by a straight line that is fitted to the measured shifts of 27 sites. How well it ranks similar crystals hasn't been tested.", "Spin–orbit coupling is left out, which can move the gradients at and beside Hf and Sn. In our tests it moved some heavy elements' by next to nothing, and Bi's in Bi₂Se₃ by over half.", "The remaining notes are on the crystal's structure and ground state.", "The gap in r²SCAN is typically 20 to 30% too narrow, by our tests."], "structure": {"cell": {"a": 7.013, "b": 8.667, "c": 4.661, "beta": 100.49}, "sites": [["Hf", "2a", 0, 0, 0], ["Sn", "2a", 0, 0.3931, 0], ["Si", "4c", 0.2111, 0.6812, 0.428], ["O", "2b", 0, 0.6268, 0.5], ["O", "4c", 0.1373, 0.1926, 0.2632], ["O", "4c", 0.1808, 0.8404, 0.2381], ["O", "4c", 0.2081, 0.0447, 0.7575]], "relaxed_in": "r²SCAN", "starting_structure": "a calculated one from the Open Quantum Materials Database"}, "values": {"sites": {"Sn": {"isomer_shift_mm_per_s": 4.27, "quadrupole_splitting_mm_per_s": -1.29, "Vzz_1e21_V_per_m2": 14.9, "asymmetry": 0.53, "Vzz_axis": "at 81° to its shortest bond (to O)"}}}, "ground_state": {"method": "r²SCAN", "program": "dft", "energy_above_hull_meV_per_atom": 97, "magnetic_order": "none"}, "notes_on_the_results": {"notes": ["By Löwdin's projections, Sn's valence shell holds 1.86 s and 1.10 p electrons, of which the p orbital along the axis of Vzz holds 0.30 electrons, and the two across it 0.40 each on average. These counts move charge from anions to cations, so they compare only between sites with like neighbours, and to about 0.03 electron. In our tests an imbalance of under 0.2 electron followed the gradient poorly. In a few test crystals an s electron was worth about +3.6 mm/s of shift, and a p electron −0.4."]}, "run_times": {"this_property": ["r²SCAN single point with electric field gradients (11 atoms, 288 k-points): 28 s on 4 vCPUs (AMD EPYC).", "r²SCAN single point (11 atoms, 288 k-points): 29 s on 4 vCPUs (AMD EPYC).", "Together these used 3.8 vCPU-minutes."]}}